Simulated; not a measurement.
{"material": "amorphous Ba₂Ta₂O₇ on GaN", "family": "amorphous insulators on GaN and silicon carbide", "design": {"channel": "GaN", "host": "Ba", "guest": "Ta", "share": 0.5, "nitrogen": 0}, "what": "one periodic stack of amorphous Ba₂Ta₂O₇ and GaN(0001), with two interfaces", "formula": "Ba18Ga120Ta18H18N120O72", "method": "Quenched from the melt with the learned potential PET-MAD, and partly relaxed in r²SCAN with the channel's inner planes held. The barriers use this stack's line-up, HSE06 edges for the channel, and dielectric-dependent PBE0 edges for the vibrating glass. The channel is two mirrored halves, whose backs are capped with hydrogen and face each other across a gap.", "check_against_measurements": {"summary": "Barriers for holes were compared with 18 photoemission values from three groups, mostly of simple oxides on GaN. A change of insulator within one group's values was 0.63 eV off, against 1.03 eV for predicting no change, but among the metal oxides alone it was hardly better than predicting no change. Barriers for electrons failed the same check (1.6 eV off, no better than no change), and oxynitrides, the interface's own dipole and the other properties are unchecked.", "properties": {"barrier for holes": {"bar": "missed, with an error in a change of 0.63 eV, where 0.5 was allowed and predicting no change gives 1.03", "least_change_taken_as_resolved": "0.65 eV"}}, "failed": {"barrier for electrons": "an error in a change of 1.63 eV, against a bar of 0.50 and 1.60 for predicting no change"}}, "known_limit": "Against 12 measured cases on GaN and SiC, ten of this method's conduction edges were within about 0.8 eV, as often high as low. MgO's was about 3 eV too low, and that of an oxide of Al and Ti 1.5 eV too high. So a change in the barrier for electrons between insulators was no better than predicting none.", "caveats": ["By our own rule, a cell is partly crystallised if its cations' strongest Bragg peak is over half a perfect crystal's. Glassy ones have 0.15 to 0.4 of it, and some lie between.", "The hybrid's gaps of these glasses can miss those of real films by about 2 eV either way. Silica's is 9.9 eV against a measured 8.9 (Afanas'ev and Stesmans, 2000), and MgO's barriers on GaN are 2.3 eV for holes and 0.1 for electrons, against a measured 1.2 and 2.8 (Supardan and colleagues, 2019)."], "against_photoemission": "This very pair wasn't compared. In the check's Ta₂O₅ on GaN, the insulator's conduction edge over the channel's valence edge is 0.78 eV above one group's measured value, and the barrier for holes is 0.44 eV above one group's measured value. This design may miss by another amount.", "quench_ps": 13.8, "partly_crystallised": false, "strongest_bragg_peak_of_the_cations": 0.235, "barriers_ev": {"electrons": 1.418, "holes": 1.647}, "r2scan_gap_at_one_k_point_ev": 2.289, "largest_force_left_ev_angstrom": 0.095, "structure_from_learned_potential": {"lattice_angstrom": [[9.567, 5.524, 0.0], [-9.567, 5.524, 0.0], [0.0, 0.0, 50.901]], "sites_fractional": [["Ga", 0.0002, 0.503, 0.5515], ["Ga", 0.1628, 0.8362, 0.5513], ["Ga", 0.9976, 0.0004, 0.5515], ["Ga", 0.1673, 0.3358, 0.5532], ["Ga", 0.3349, 0.6655, 0.5541], ["Ga", 0.3405, 0.1929, 0.5515], ["Ga", 0.4858, 0.4808, 0.5505], ["Ga", 0.6657, 0.8341, 0.5524], ["Ga", 0.4991, 0.0029, 0.5449], ["Ga", 0.6723, 0.3419, 0.5503], ["Ga", 0.8321, 0.6677, 0.5513], ["Ga", 0.8365, 0.1681, 0.5515], ["N", 0.1702, 0.6715, 0.5399], ["N", 0.3333, 0.0108, 0.5408], ["N", 0.1629, 0.1673, 0.5392], ["N", 0.3298, 0.5009, 0.5384], ["N", 0.4995, 0.8352, 0.539], ["N", 0.5099, 0.3341, 0.5352], ["N", 0.6577, 0.6608, 0.5409], ["N", 0.8315, 0.9997, 0.5384], ["N", 0.6691, 0.17, 0.5394], ["N", 0.838, 0.506, 0.5376], ["N", 0.9972, 0.8351, 0.538], ["N", 0.9995, 0.3354, 0.5386], ["Ga", 0.1673, 0.6666, 0.5011], ["Ga", 0.3314, 0.0018, 0.5003], ["Ga", 0.1655, 0.1671, 0.5007], ["Ga", 0.3321, 0.4998, 0.5006], ["Ga", 0.4996, 0.831, 0.5001], ["Ga", 0.5012, 0.3335, 0.4986], ["Ga", 0.6652, 0.6652, 0.5012], ["Ga", 0.8334, 0.0, 0.5004], ["Ga", 0.6692, 0.1692, 0.4998], ["Ga", 0.8346, 0.5013, 0.5], ["Ga", 0.9991, 0.8335, 0.5002], ["Ga", 0.0007, 0.334, 0.5006], ["N", 0.0, 0.5, 0.4876], ["N", 0.1667, 0.8333, 0.4876], ["N", 0.0, 0.0, 0.4876], ["N", 0.1667, 0.3333, 0.4876], ["N", 0.3333, 0.6667, 0.4876], ["N", 0.3333, 0.1667, 0.4876], ["N", 0.5, 0.5, 0.4876], ["N", 0.6667, 0.8333, 0.4876], ["N", 0.5, 0.0, 0.4876], ["N", 0.6667, 0.3333, 0.4876], ["N", 0.8333, 0.6667, 0.4876], ["N", 0.8333, 0.1667, 0.4876], ["Ga", 0.0, 0.5, 0.4492], ["Ga", 0.1667, 0.8333, 0.4492], ["Ga", 0.0, 0.0, 0.4492], ["Ga", 0.1667, 0.3333, 0.4492], ["Ga", 0.3333, 0.6667, 0.4492], ["Ga", 0.3333, 0.1667, 0.4492], ["Ga", 0.5, 0.5, 0.4492], ["Ga", 0.6667, 0.8333, 0.4492], ["Ga", 0.5, 0.0, 0.4492], ["Ga", 0.6667, 0.3333, 0.4492], ["Ga", 0.8333, 0.6667, 0.4492], ["Ga", 0.8333, 0.1667, 0.4492], ["N", 0.1667, 0.6667, 0.4366], ["N", 0.3333, 1.0, 0.4366], ["N", 0.1667, 0.1667, 0.4366], ["N", 0.3333, 0.5, 0.4366], ["N", 0.5, 0.8333, 0.4366], ["N", 0.5, 0.3333, 0.4366], ["N", 0.6667, 0.6667, 0.4366], ["N", 0.8333, 1.0, 0.4366], ["N", 0.6667, 0.1667, 0.4366], ["N", 0.8333, 0.5, 0.4366], ["N", 0.0, 0.8333, 0.4366], ["N", 1.0, 0.3333, 0.4366], ["Ga", 0.1667, 0.6667, 0.3981], ["Ga", 0.3333, 1.0, 0.3981], ["Ga", 0.1667, 0.1667, 0.3981], ["Ga", 0.3333, 0.5, 0.3981], ["Ga", 0.5, 0.8333, 0.3981], ["Ga", 0.5, 0.3333, 0.3981], ["Ga", 0.6667, 0.6667, 0.3981], ["Ga", 0.8333, 1.0, 0.3981], ["Ga", 0.6667, 0.1667, 0.3981], ["Ga", 0.8333, 0.5, 0.3981], ["Ga", 0.0, 0.8333, 0.3981], ["Ga", 1.0, 0.3333, 0.3981], ["N", 0.0, 0.5, 0.3856], ["N", 0.1667, 0.8333, 0.3856], ["N", 0.0, 0.0, 0.3856], ["N", 0.1667, 0.3333, 0.3856], ["N", 0.3333, 0.6667, 0.3856], ["N", 0.3333, 0.1667, 0.3856], ["N", 0.5, 0.5, 0.3856], ["N", 0.6667, 0.8333, 0.3856], ["N", 0.5, 0.0, 0.3856], ["N", 0.6667, 0.3333, 0.3856], ["N", 0.8333, 0.6667, 0.3856], ["N", 0.8333, 0.1667, 0.3856], ["Ga", 0.0, 0.5, 0.3471], ["Ga", 0.1667, 0.8333, 0.3471], ["Ga", 0.0, 0.0, 0.3471], ["Ga", 0.1667, 0.3333, 0.3471], ["Ga", 0.3333, 0.6667, 0.3471], ["Ga", 0.3333, 0.1667, 0.3471], ["Ga", 0.5, 0.5, 0.3471], ["Ga", 0.6667, 0.8333, 0.3471], ["Ga", 0.5, 0.0, 0.3471], ["Ga", 0.6667, 0.3333, 0.3471], ["Ga", 0.8333, 0.6667, 0.3471], ["Ga", 0.8333, 0.1667, 0.3471], ["N", 0.1667, 0.6667, 0.3345], ["N", 0.3333, 1.0, 0.3345], ["N", 0.1667, 0.1667, 0.3345], ["N", 0.3333, 0.5, 0.3345], ["N", 0.5, 0.8333, 0.3345], ["N", 0.5, 0.3333, 0.3345], ["N", 0.6667, 0.6667, 0.3345], ["N", 0.8333, 1.0, 0.3345], ["N", 0.6667, 0.1667, 0.3345], ["N", 0.8333, 0.5, 0.3345], ["N", 0.0, 0.8333, 0.3345], ["N", 1.0, 0.3333, 0.3345], ["H", 0.3333, 1.0, 0.3145], ["H", 0.1667, 0.1667, 0.3145], ["H", 0.3333, 0.5, 0.3145], ["H", 0.5, 0.8333, 0.3145], ["H", 0.6667, 0.6667, 0.3145], ["H", 0.6667, 0.1667, 0.3145], ["H", 0.8333, 0.5, 0.3145], ["H", 0.0, 0.8333, 0.3145], ["H", 1.0, 0.3333, 0.3145], ["Ga", 0.9976, 0.4933, 0.002], ["Ga", 0.1677, 0.8318, 0.9989], ["Ga", 0.0008, 0.0021, 0.9987], ["Ga", 0.1667, 0.3347, 0.004], ["Ga", 0.3331, 0.6658, 0.0019], ["Ga", 0.3274, 0.1635, 0.0019], ["Ga", 0.4896, 0.4955, 0.998], ["Ga", 0.6689, 0.8243, 0.9963], ["Ga", 0.5011, 0.9964, 0.0011], ["Ga", 0.665, 0.3359, 0.9991], ["Ga", 0.84, 0.6643, 0.9972], ["Ga", 0.832, 0.1651, 0.0004], ["N", 0.1644, 0.6656, 0.0131], ["N", 0.3329, 0.9966, 0.0126], ["N", 0.1642, 0.1645, 0.0138], ["N", 0.3335, 0.5008, 0.0146], ["N", 0.5051, 0.8324, 0.0121], ["N", 0.4964, 0.332, 0.012], ["N", 0.6668, 0.6573, 0.0106], ["N", 0.8312, 0.996, 0.0115], ["N", 0.6661, 0.1682, 0.012], ["N", 0.8308, 0.4963, 0.0127], ["N", 0.0018, 0.8357, 0.0111], ["N", 0.9957, 0.3284, 0.0145], ["Ga", 0.1666, 0.667, 0.0512], ["Ga", 0.3329, 0.9988, 0.051], ["Ga", 0.1658, 0.1654, 0.0517], ["Ga", 0.3347, 0.5006, 0.0519], ["Ga", 0.502, 0.8333, 0.0506], ["Ga", 0.5001, 0.3343, 0.0505], ["Ga", 0.6669, 0.6653, 0.0494], ["Ga", 0.8328, 0.9986, 0.0501], ["Ga", 0.6671, 0.1677, 0.0507], ["Ga", 0.8324, 0.4999, 0.0508], ["Ga", 0.9999, 0.8335, 0.05], ["Ga", 0.9989, 0.3326, 0.052], ["N", 0.0, 0.5, 0.0636], ["N", 0.1667, 0.8333, 0.0636], ["N", 0.0, 0.0, 0.0636], ["N", 0.1667, 0.3333, 0.0636], ["N", 0.3333, 0.6667, 0.0636], ["N", 0.3333, 0.1667, 0.0636], ["N", 0.5, 0.5, 0.0636], ["N", 0.6667, 0.8333, 0.0636], ["N", 0.5, 0.0, 0.0636], ["N", 0.6667, 0.3333, 0.0636], ["N", 0.8333, 0.6667, 0.0636], ["N", 0.8333, 0.1667, 0.0636], ["Ga", 0.0, 0.5, 0.102], ["Ga", 0.1667, 0.8333, 0.102], ["Ga", 0.0, 0.0, 0.102], ["Ga", 0.1667, 0.3333, 0.102], ["Ga", 0.3333, 0.6667, 0.102], ["Ga", 0.3333, 0.1667, 0.102], ["Ga", 0.5, 0.5, 0.102], ["Ga", 0.6667, 0.8333, 0.102], ["Ga", 0.5, 0.0, 0.102], ["Ga", 0.6667, 0.3333, 0.102], ["Ga", 0.8333, 0.6667, 0.102], ["Ga", 0.8333, 0.1667, 0.102], ["N", 0.1667, 0.6667, 0.1146], ["N", 0.3333, 1.0, 0.1146], ["N", 0.1667, 0.1667, 0.1146], ["N", 0.3333, 0.5, 0.1146], ["N", 0.5, 0.8333, 0.1146], ["N", 0.5, 0.3333, 0.1146], ["N", 0.6667, 0.6667, 0.1146], ["N", 0.8333, 1.0, 0.1146], ["N", 0.6667, 0.1667, 0.1146], ["N", 0.8333, 0.5, 0.1146], ["N", 0.0, 0.8333, 0.1146], ["N", 1.0, 0.3333, 0.1146], ["Ga", 0.1667, 0.6667, 0.1531], ["Ga", 0.3333, 1.0, 0.1531], ["Ga", 0.1667, 0.1667, 0.1531], ["Ga", 0.3333, 0.5, 0.1531], ["Ga", 0.5, 0.8333, 0.1531], ["Ga", 0.5, 0.3333, 0.1531], ["Ga", 0.6667, 0.6667, 0.1531], ["Ga", 0.8333, 1.0, 0.1531], ["Ga", 0.6667, 0.1667, 0.1531], ["Ga", 0.8333, 0.5, 0.1531], ["Ga", 0.0, 0.8333, 0.1531], ["Ga", 1.0, 0.3333, 0.1531], ["N", 0.0, 0.5, 0.1656], ["N", 0.1667, 0.8333, 0.1656], ["N", 0.0, 0.0, 0.1656], ["N", 0.1667, 0.3333, 0.1656], ["N", 0.3333, 0.6667, 0.1656], ["N", 0.3333, 0.1667, 0.1656], ["N", 0.5, 0.5, 0.1656], ["N", 0.6667, 0.8333, 0.1656], ["N", 0.5, 0.0, 0.1656], ["N", 0.6667, 0.3333, 0.1656], ["N", 0.8333, 0.6667, 0.1656], ["N", 0.8333, 0.1667, 0.1656], ["Ga", 0.0, 0.5, 0.2041], ["Ga", 0.1667, 0.8333, 0.2041], ["Ga", 0.0, 0.0, 0.2041], ["Ga", 0.1667, 0.3333, 0.2041], ["Ga", 0.3333, 0.6667, 0.2041], ["Ga", 0.3333, 0.1667, 0.2041], ["Ga", 0.5, 0.5, 0.2041], ["Ga", 0.6667, 0.8333, 0.2041], ["Ga", 0.5, 0.0, 0.2041], ["Ga", 0.6667, 0.3333, 0.2041], ["Ga", 0.8333, 0.6667, 0.2041], ["Ga", 0.8333, 0.1667, 0.2041], ["N", 0.1667, 0.6667, 0.2167], ["N", 0.3333, 1.0, 0.2167], ["N", 0.1667, 0.1667, 0.2167], ["N", 0.3333, 0.5, 0.2167], ["N", 0.5, 0.8333, 0.2167], ["N", 0.5, 0.3333, 0.2167], ["N", 0.6667, 0.6667, 0.2167], ["N", 0.8333, 1.0, 0.2167], ["N", 0.6667, 0.1667, 0.2167], ["N", 0.8333, 0.5, 0.2167], ["N", 0.0, 0.8333, 0.2167], ["N", 1.0, 0.3333, 0.2167], ["H", 0.3333, 1.0, 0.2367], ["H", 0.1667, 0.1667, 0.2367], ["H", 0.3333, 0.5, 0.2367], ["H", 0.5, 0.8333, 0.2367], ["H", 0.6667, 0.6667, 0.2367], ["H", 0.6667, 0.1667, 0.2367], ["H", 0.8333, 0.5, 0.2367], ["H", 0.0, 0.8333, 0.2367], ["H", 1.0, 0.3333, 0.2367], ["O", 0.1397, 0.3383, 0.9222], ["O", 0.6111, 0.3736, 0.8175], ["Ta", 0.9968, 0.3594, 0.6113], ["O", 0.4468, 0.3043, 0.7222], ["Ta", 0.8153, 0.0082, 0.6112], ["O", 0.8522, 0.6503, 0.7771], ["O", 0.331, 0.6533, 0.9664], ["O", 0.0569, 0.948, 0.6988], ["O", 0.676, 0.2137, 0.7673], ["O", 0.2606, 0.1445, 0.821], ["O", 0.9727, 0.6658, 0.9139], ["Ta", 0.4727, 0.4329, 0.6974], ["O", 0.7396, 0.5369, 0.8825], ["O", 0.5862, 0.914, 0.8191], ["Ta", 0.9429, 0.6193, 0.8757], ["Ta", 0.2888, 0.2611, 0.8518], ["O", 0.6894, 0.8708, 0.5877], ["Ta", 0.4773, 0.1566, 0.9502], ["O", 0.5641, 0.9166, 0.7517], ["Ba", 0.7619, 0.1913, 0.6661], ["O", 0.9742, 0.4895, 0.5877], ["O", 0.0364, 0.031, 0.7777], ["Ba", 0.8279, 0.3464, 0.8125], ["O", 0.9478, 0.1883, 0.6331], ["O", 0.3489, 0.7422, 0.7207], ["O", 0.359, 0.6627, 0.5889], ["Ba", 0.2618, 0.7535, 0.6234], ["O", 0.5983, 0.6749, 0.7534], ["O", 0.3274, 0.0876, 0.7654], ["Ba", 0.8941, 0.8857, 0.7377], ["O", 0.1171, 0.4597, 0.6964], ["Ba", 0.422, 0.9523, 0.794], ["Ta", 0.655, 0.4979, 0.8461], ["Ba", 0.9262, 0.8357, 0.8235], ["O", 0.3671, 0.3433, 0.6682], ["O", 0.6312, 0.3287, 0.9617], ["Ba", 0.293, 0.9733, 0.7163], ["O", 0.152, 0.7986, 0.7925], ["Ta", 0.0047, 0.1875, 0.9463], ["O", 0.6616, 0.549, 0.6911], ["Ta", 0.2949, 0.5061, 0.9434], ["O", 0.133, 0.4802, 0.6333], ["Ta", 0.7922, 0.5082, 0.6113], ["O", 0.1797, 0.1471, 0.8775], ["O", 0.6814, 0.8029, 0.9615], ["Ba", 0.1132, 0.1184, 0.6625], ["O", 0.8574, 0.5672, 0.839], ["O", 0.1481, 0.8488, 0.5869], ["O", 0.608, 0.1263, 0.7098], ["Ta", 0.6798, 0.9772, 0.8504], ["Ba", 0.1303, 0.9721, 0.9149], ["Ba", 0.989, 0.2504, 0.8776], ["O", 0.9107, 0.082, 0.9167], ["O", 0.1254, 0.3432, 0.5882], ["Ba", 0.9591, 0.6927, 0.6823], ["O", 0.0303, 0.0478, 0.9624], ["O", 0.4372, 0.4756, 0.9626], ["O", 0.4237, 0.5824, 0.9162], ["Ta", 0.684, 0.1062, 0.7404], ["O", 0.218, 0.3763, 0.847], ["O", 0.5591, 0.875, 0.8781], ["Ba", 0.3619, 0.465, 0.6172], ["O", 0.9601, 0.6786, 0.6301], ["O", 0.2077, 0.7453, 0.6766], ["O", 0.8346, 0.3766, 0.6302], ["Ta", 0.529, 0.7496, 0.7302], ["O", 0.9968, 0.4827, 0.966], ["Ba", 0.1057, 0.3698, 0.7439], ["O", 0.9837, 0.9892, 0.588], ["O", 0.8516, 0.6776, 0.5873], ["O", 0.1545, 0.9548, 0.6343], ["Ta", 0.0242, 0.6697, 0.7692], ["Ba", 0.3167, 0.6329, 0.8773], ["O", 0.2794, 0.323, 0.773], ["O", 0.8478, 0.1727, 0.9637], ["O", 0.172, 0.8145, 0.962], ["Ba", 0.5803, 0.4366, 0.7687], ["O", 0.1582, 0.3428, 0.9685], ["Ba", 0.6532, 0.7362, 0.6571], ["O", 0.6672, 0.8404, 0.7063], ["O", 0.6778, 0.3815, 0.5851], ["O", 0.3885, 0.6473, 0.6606], ["O", 0.0145, 0.4957, 0.7725], ["O", 0.8848, 0.6532, 0.9628], ["Ta", 0.2233, 0.1455, 0.784], ["O", 0.8648, 0.1453, 0.7336], ["O", 0.047, 0.8053, 0.8674], ["O", 0.6809, 0.9764, 0.6364], ["Ta", 0.0554, 0.641, 0.9455], ["O", 0.8826, 0.9001, 0.6321], ["O", 0.0364, 0.5213, 0.8712], ["Ta", 0.272, 0.6296, 0.6887], ["O", 0.6618, 0.5246, 0.6302], ["O", 0.4705, 0.3757, 0.8634], ["Ba", 0.6671, 0.583, 0.9336], ["O", 0.7463, 0.1696, 0.8519], ["O", 0.4104, 0.5579, 0.7115], ["Ba", 0.6294, 0.9289, 0.929], ["O", 0.5073, 0.0159, 0.9641], ["O", 0.1825, 0.6057, 0.9256], ["O", 0.3178, 0.1407, 0.9652], ["O", 0.6513, 0.6477, 0.8341], ["O", 0.3764, 0.338, 0.5763], ["O", 0.0604, 0.7427, 0.7352], ["Ta", 0.0135, 0.8529, 0.6109], ["O", 0.849, 0.981, 0.8508], ["O", 0.4361, 0.1225, 0.916], ["O", 0.8386, 0.1656, 0.588]]}, "structure_after_r2scan": {"lattice_angstrom": [[9.567, 5.524, 0.0], [-9.567, 5.524, 0.0], [0.0, 0.0, 50.901]], "sites_fractional": [["Ga", 0.0006, 0.5027, 0.5515], ["Ga", 0.1632, 0.8362, 0.5513], ["Ga", 0.9981, 0.0004, 0.5515], ["Ga", 0.1671, 0.3357, 0.5531], ["Ga", 0.3357, 0.6654, 0.5541], ["Ga", 0.3406, 0.1923, 0.5515], ["Ga", 0.4866, 0.4812, 0.5505], ["Ga", 0.6662, 0.8342, 0.5522], ["Ga", 0.5, 0.0034, 0.545], ["Ga", 0.6723, 0.3421, 0.5504], ["Ga", 0.8329, 0.6678, 0.5512], ["Ga", 0.8367, 0.1679, 0.5515], ["N", 0.1703, 0.6715, 0.5399], ["N", 0.3337, 0.0106, 0.5407], ["N", 0.1635, 0.1678, 0.5392], ["N", 0.3302, 0.5002, 0.5384], ["N", 0.5, 0.8353, 0.5389], ["N", 0.51, 0.3341, 0.5353], ["N", 0.6586, 0.6611, 0.5408], ["N", 0.8323, 0.0002, 0.5384], ["N", 0.6699, 0.1707, 0.5394], ["N", 0.8383, 0.506, 0.5378], ["N", 0.9977, 0.8353, 0.5381], ["N", 0.9996, 0.3355, 0.5387], ["Ga", 0.1673, 0.6666, 0.5012], ["Ga", 0.3315, 0.0019, 0.5003], ["Ga", 0.1656, 0.1672, 0.5008], ["Ga", 0.3321, 0.4997, 0.5006], ["Ga", 0.4997, 0.831, 0.5001], ["Ga", 0.5014, 0.3336, 0.4987], ["Ga", 0.6652, 0.6652, 0.5012], ["Ga", 0.8336, 0.0002, 0.5004], ["Ga", 0.6693, 0.1695, 0.4999], ["Ga", 0.8346, 0.5013, 0.5001], ["Ga", 0.9991, 0.8336, 0.5002], ["Ga", 0.0007, 0.3341, 0.5007], ["N", 0.0, 0.5, 0.4876], ["N", 0.1667, 0.8333, 0.4876], ["N", 0.0, 0.0, 0.4876], ["N", 0.1667, 0.3333, 0.4876], ["N", 0.3333, 0.6667, 0.4876], ["N", 0.3333, 0.1667, 0.4876], ["N", 0.5, 0.5, 0.4876], ["N", 0.6667, 0.8333, 0.4876], ["N", 0.5, 0.0, 0.4876], ["N", 0.6667, 0.3333, 0.4876], ["N", 0.8333, 0.6667, 0.4876], ["N", 0.8333, 0.1667, 0.4876], ["Ga", 0.0, 0.5, 0.4492], ["Ga", 0.1667, 0.8333, 0.4492], ["Ga", 0.0, 0.0, 0.4492], ["Ga", 0.1667, 0.3333, 0.4492], ["Ga", 0.3333, 0.6667, 0.4492], ["Ga", 0.3333, 0.1667, 0.4492], ["Ga", 0.5, 0.5, 0.4492], ["Ga", 0.6667, 0.8333, 0.4492], ["Ga", 0.5, 0.0, 0.4492], ["Ga", 0.6667, 0.3333, 0.4492], ["Ga", 0.8333, 0.6667, 0.4492], ["Ga", 0.8333, 0.1667, 0.4492], ["N", 0.1667, 0.6667, 0.4366], ["N", 0.3333, 1.0, 0.4366], ["N", 0.1667, 0.1667, 0.4366], ["N", 0.3333, 0.5, 0.4366], ["N", 0.5, 0.8333, 0.4366], ["N", 0.5, 0.3333, 0.4366], ["N", 0.6667, 0.6667, 0.4366], ["N", 0.8333, 1.0, 0.4366], ["N", 0.6667, 0.1667, 0.4366], ["N", 0.8333, 0.5, 0.4366], ["N", 0.0, 0.8333, 0.4366], ["N", 1.0, 0.3333, 0.4366], ["Ga", 0.1667, 0.6667, 0.3981], ["Ga", 0.3333, 1.0, 0.3981], ["Ga", 0.1667, 0.1667, 0.3981], ["Ga", 0.3333, 0.5, 0.3981], ["Ga", 0.5, 0.8333, 0.3981], ["Ga", 0.5, 0.3333, 0.3981], ["Ga", 0.6667, 0.6667, 0.3981], ["Ga", 0.8333, 1.0, 0.3981], ["Ga", 0.6667, 0.1667, 0.3981], ["Ga", 0.8333, 0.5, 0.3981], ["Ga", 0.0, 0.8333, 0.3981], ["Ga", 1.0, 0.3333, 0.3981], ["N", 0.0, 0.5, 0.3856], ["N", 0.1667, 0.8333, 0.3856], ["N", 0.0, 0.0, 0.3856], ["N", 0.1667, 0.3333, 0.3856], ["N", 0.3333, 0.6667, 0.3856], ["N", 0.3333, 0.1667, 0.3856], ["N", 0.5, 0.5, 0.3856], ["N", 0.6667, 0.8333, 0.3856], ["N", 0.5, 0.0, 0.3856], ["N", 0.6667, 0.3333, 0.3856], ["N", 0.8333, 0.6667, 0.3856], ["N", 0.8333, 0.1667, 0.3856], ["Ga", 0.0, 0.5, 0.3471], ["Ga", 0.1667, 0.8333, 0.3471], ["Ga", 0.0, 0.0, 0.3471], ["Ga", 0.1667, 0.3333, 0.3471], ["Ga", 0.3333, 0.6667, 0.3471], ["Ga", 0.3333, 0.1667, 0.3471], ["Ga", 0.5, 0.5, 0.3471], ["Ga", 0.6667, 0.8333, 0.3471], ["Ga", 0.5, 0.0, 0.3471], ["Ga", 0.6667, 0.3333, 0.3471], ["Ga", 0.8333, 0.6667, 0.3471], ["Ga", 0.8333, 0.1667, 0.3471], ["N", 0.1667, 0.6667, 0.3345], ["N", 0.3333, 1.0, 0.3345], ["N", 0.1667, 0.1667, 0.3345], ["N", 0.3333, 0.5, 0.3345], ["N", 0.5, 0.8333, 0.3345], ["N", 0.5, 0.3333, 0.3345], ["N", 0.6667, 0.6667, 0.3345], ["N", 0.8333, 1.0, 0.3345], ["N", 0.6667, 0.1667, 0.3345], ["N", 0.8333, 0.5, 0.3345], ["N", 0.0, 0.8333, 0.3345], ["N", 1.0, 0.3333, 0.3345], ["H", 0.3333, 1.0, 0.3145], ["H", 0.1667, 0.1667, 0.3145], ["H", 0.3333, 0.5, 0.3145], ["H", 0.5, 0.8333, 0.3145], ["H", 0.6667, 0.6667, 0.3145], ["H", 0.6667, 0.1667, 0.3145], ["H", 0.8333, 0.5, 0.3145], ["H", 0.0, 0.8333, 0.3145], ["H", 1.0, 0.3333, 0.3145], ["Ga", 0.998, 0.4932, 0.002], ["Ga", 0.1684, 0.8313, 0.999], ["Ga", 0.0019, 0.0023, 0.9989], ["Ga", 0.1675, 0.3348, 0.0039], ["Ga", 0.3343, 0.6658, 0.0018], ["Ga", 0.3284, 0.1631, 0.0017], ["Ga", 0.49, 0.4949, 0.9981], ["Ga", 0.6703, 0.8243, 0.9965], ["Ga", 0.5018, 0.9966, 0.0012], ["Ga", 0.6659, 0.3356, 0.9993], ["Ga", 0.8408, 0.6643, 0.9973], ["Ga", 0.8332, 0.1651, 0.0005], ["N", 0.1653, 0.6652, 0.013], ["N", 0.3335, 0.9962, 0.0126], ["N", 0.1656, 0.1648, 0.0136], ["N", 0.3343, 0.5007, 0.0145], ["N", 0.5061, 0.8326, 0.012], ["N", 0.4972, 0.3316, 0.012], ["N", 0.6674, 0.657, 0.0106], ["N", 0.8325, 0.9961, 0.0116], ["N", 0.6673, 0.1684, 0.012], ["N", 0.8316, 0.4963, 0.0127], ["N", 0.0029, 0.8357, 0.0111], ["N", 0.9967, 0.3285, 0.0144], ["Ga", 0.1666, 0.6669, 0.0511], ["Ga", 0.3329, 0.9988, 0.051], ["Ga", 0.166, 0.1656, 0.0516], ["Ga", 0.3347, 0.5006, 0.0519], ["Ga", 0.5021, 0.8334, 0.0506], ["Ga", 0.5001, 0.3343, 0.0506], ["Ga", 0.6668, 0.665, 0.0495], ["Ga", 0.8329, 0.9987, 0.0502], ["Ga", 0.6673, 0.1678, 0.0507], ["Ga", 0.8324, 0.4999, 0.0508], ["Ga", 0.0001, 0.8336, 0.0501], ["Ga", 0.999, 0.3327, 0.0519], ["N", 0.0, 0.5, 0.0636], ["N", 0.1667, 0.8333, 0.0636], ["N", 0.0, 0.0, 0.0636], ["N", 0.1667, 0.3333, 0.0636], ["N", 0.3333, 0.6667, 0.0636], ["N", 0.3333, 0.1667, 0.0636], ["N", 0.5, 0.5, 0.0636], ["N", 0.6667, 0.8333, 0.0636], ["N", 0.5, 0.0, 0.0636], ["N", 0.6667, 0.3333, 0.0636], ["N", 0.8333, 0.6667, 0.0636], ["N", 0.8333, 0.1667, 0.0636], ["Ga", 0.0, 0.5, 0.102], ["Ga", 0.1667, 0.8333, 0.102], ["Ga", 0.0, 0.0, 0.102], ["Ga", 0.1667, 0.3333, 0.102], ["Ga", 0.3333, 0.6667, 0.102], ["Ga", 0.3333, 0.1667, 0.102], ["Ga", 0.5, 0.5, 0.102], ["Ga", 0.6667, 0.8333, 0.102], ["Ga", 0.5, 0.0, 0.102], ["Ga", 0.6667, 0.3333, 0.102], ["Ga", 0.8333, 0.6667, 0.102], ["Ga", 0.8333, 0.1667, 0.102], ["N", 0.1667, 0.6667, 0.1146], ["N", 0.3333, 1.0, 0.1146], ["N", 0.1667, 0.1667, 0.1146], ["N", 0.3333, 0.5, 0.1146], ["N", 0.5, 0.8333, 0.1146], ["N", 0.5, 0.3333, 0.1146], ["N", 0.6667, 0.6667, 0.1146], ["N", 0.8333, 1.0, 0.1146], ["N", 0.6667, 0.1667, 0.1146], ["N", 0.8333, 0.5, 0.1146], ["N", 0.0, 0.8333, 0.1146], ["N", 1.0, 0.3333, 0.1146], ["Ga", 0.1667, 0.6667, 0.1531], ["Ga", 0.3333, 1.0, 0.1531], ["Ga", 0.1667, 0.1667, 0.1531], ["Ga", 0.3333, 0.5, 0.1531], ["Ga", 0.5, 0.8333, 0.1531], ["Ga", 0.5, 0.3333, 0.1531], ["Ga", 0.6667, 0.6667, 0.1531], ["Ga", 0.8333, 1.0, 0.1531], ["Ga", 0.6667, 0.1667, 0.1531], ["Ga", 0.8333, 0.5, 0.1531], ["Ga", 0.0, 0.8333, 0.1531], ["Ga", 1.0, 0.3333, 0.1531], ["N", 0.0, 0.5, 0.1656], ["N", 0.1667, 0.8333, 0.1656], ["N", 0.0, 0.0, 0.1656], ["N", 0.1667, 0.3333, 0.1656], ["N", 0.3333, 0.6667, 0.1656], ["N", 0.3333, 0.1667, 0.1656], ["N", 0.5, 0.5, 0.1656], ["N", 0.6667, 0.8333, 0.1656], ["N", 0.5, 0.0, 0.1656], ["N", 0.6667, 0.3333, 0.1656], ["N", 0.8333, 0.6667, 0.1656], ["N", 0.8333, 0.1667, 0.1656], ["Ga", 0.0, 0.5, 0.2041], ["Ga", 0.1667, 0.8333, 0.2041], ["Ga", 0.0, 0.0, 0.2041], ["Ga", 0.1667, 0.3333, 0.2041], ["Ga", 0.3333, 0.6667, 0.2041], ["Ga", 0.3333, 0.1667, 0.2041], ["Ga", 0.5, 0.5, 0.2041], ["Ga", 0.6667, 0.8333, 0.2041], ["Ga", 0.5, 0.0, 0.2041], ["Ga", 0.6667, 0.3333, 0.2041], ["Ga", 0.8333, 0.6667, 0.2041], ["Ga", 0.8333, 0.1667, 0.2041], ["N", 0.1667, 0.6667, 0.2167], ["N", 0.3333, 1.0, 0.2167], ["N", 0.1667, 0.1667, 0.2167], ["N", 0.3333, 0.5, 0.2167], ["N", 0.5, 0.8333, 0.2167], ["N", 0.5, 0.3333, 0.2167], ["N", 0.6667, 0.6667, 0.2167], ["N", 0.8333, 1.0, 0.2167], ["N", 0.6667, 0.1667, 0.2167], ["N", 0.8333, 0.5, 0.2167], ["N", 0.0, 0.8333, 0.2167], ["N", 1.0, 0.3333, 0.2167], ["H", 0.3333, 1.0, 0.2367], ["H", 0.1667, 0.1667, 0.2367], ["H", 0.3333, 0.5, 0.2367], ["H", 0.5, 0.8333, 0.2367], ["H", 0.6667, 0.6667, 0.2367], ["H", 0.6667, 0.1667, 0.2367], ["H", 0.8333, 0.5, 0.2367], ["H", 0.0, 0.8333, 0.2367], ["H", 1.0, 0.3333, 0.2367], ["O", 0.143, 0.3358, 0.9218], ["O", 0.6123, 0.3689, 0.8177], ["Ta", 0.9974, 0.3581, 0.6113], ["O", 0.4496, 0.3117, 0.7232], ["Ta", 0.8147, 0.0063, 0.611], ["O", 0.8527, 0.6566, 0.7765], ["O", 0.3353, 0.6537, 0.9664], ["O", 0.054, 0.9483, 0.6984], ["O", 0.6697, 0.2116, 0.7681], ["O", 0.2653, 0.1455, 0.8201], ["O", 0.9764, 0.6658, 0.9135], ["Ta", 0.4763, 0.4361, 0.6976], ["O", 0.7456, 0.5372, 0.8823], ["O", 0.5808, 0.9134, 0.8191], ["Ta", 0.9489, 0.618, 0.8754], ["Ta", 0.2947, 0.2605, 0.8514], ["O", 0.6898, 0.8693, 0.5875], ["Ta", 0.4801, 0.1568, 0.95], ["O", 0.5594, 0.9188, 0.7517], ["Ba", 0.7537, 0.1876, 0.6653], ["O", 0.9767, 0.49, 0.5877], ["O", 0.032, 0.0361, 0.778], ["Ba", 0.8285, 0.3422, 0.8122], ["O", 0.9459, 0.1861, 0.6331], ["O", 0.3464, 0.7419, 0.7205], ["O", 0.3593, 0.6612, 0.5888], ["Ba", 0.2581, 0.7488, 0.623], ["O", 0.5958, 0.6777, 0.7533], ["O", 0.3181, 0.0846, 0.7643], ["Ba", 0.8913, 0.8835, 0.7382], ["O", 0.1176, 0.4596, 0.6964], ["Ba", 0.4212, 0.9638, 0.7951], ["Ta", 0.6586, 0.4954, 0.8462], ["Ba", 0.9309, 0.8344, 0.8235], ["O", 0.3712, 0.3431, 0.6686], ["O", 0.6329, 0.3293, 0.9618], ["Ba", 0.2908, 0.9734, 0.7159], ["O", 0.1498, 0.7989, 0.7925], ["Ta", 0.0057, 0.186, 0.9463], ["O", 0.6656, 0.5524, 0.6917], ["Ta", 0.2953, 0.5054, 0.9433], ["O", 0.1337, 0.4767, 0.6335], ["Ta", 0.7935, 0.5086, 0.6113], ["O", 0.1835, 0.1447, 0.8767], ["O", 0.6839, 0.8019, 0.9617], ["Ba", 0.1133, 0.1204, 0.6621], ["O", 0.8612, 0.5635, 0.8388], ["O", 0.1502, 0.8504, 0.5869], ["O", 0.6097, 0.131, 0.71], ["Ta", 0.6794, 0.9749, 0.85], ["Ba", 0.1365, 0.9741, 0.9152], ["Ba", 0.9918, 0.2452, 0.8773], ["O", 0.9116, 0.0789, 0.9167], ["O", 0.1262, 0.3419, 0.5883], ["Ba", 0.9582, 0.6932, 0.6818], ["O", 0.0318, 0.0476, 0.9626], ["O", 0.4377, 0.4734, 0.9626], ["O", 0.4263, 0.5833, 0.9163], ["Ta", 0.6823, 0.1084, 0.7408], ["O", 0.2228, 0.3745, 0.8468], ["O", 0.563, 0.8734, 0.8781], ["Ba", 0.3638, 0.4635, 0.6171], ["O", 0.963, 0.679, 0.6299], ["O", 0.2074, 0.7457, 0.6766], ["O", 0.8371, 0.3778, 0.6302], ["Ta", 0.5277, 0.753, 0.73], ["O", 0.9946, 0.4803, 0.966], ["Ba", 0.1061, 0.3724, 0.7438], ["O", 0.9845, 0.9898, 0.588], ["O", 0.8526, 0.6777, 0.5873], ["O", 0.155, 0.9566, 0.6343], ["Ta", 0.0232, 0.6714, 0.7689], ["Ba", 0.3195, 0.6297, 0.8773], ["O", 0.2783, 0.3257, 0.7729], ["O", 0.8487, 0.1704, 0.9637], ["O", 0.1727, 0.8124, 0.962], ["Ba", 0.5783, 0.4421, 0.7698], ["O", 0.1574, 0.3428, 0.9684], ["Ba", 0.6527, 0.7376, 0.6575], ["O", 0.668, 0.8464, 0.7065], ["O", 0.678, 0.3805, 0.5854], ["O", 0.3898, 0.6504, 0.6602], ["O", 0.0103, 0.496, 0.7722], ["O", 0.8864, 0.653, 0.9629], ["Ta", 0.2201, 0.147, 0.7835], ["O", 0.8637, 0.1477, 0.7353], ["O", 0.0544, 0.8033, 0.8667], ["O", 0.6791, 0.9742, 0.6361], ["Ta", 0.0542, 0.6395, 0.9457], ["O", 0.8821, 0.8984, 0.6321], ["O", 0.0403, 0.5179, 0.8715], ["Ta", 0.2718, 0.6292, 0.6883], ["O", 0.6645, 0.5258, 0.6305], ["O", 0.4753, 0.376, 0.8639], ["Ba", 0.6672, 0.5811, 0.9337], ["O", 0.7454, 0.1668, 0.852], ["O", 0.4134, 0.5626, 0.7106], ["Ba", 0.6282, 0.9251, 0.9296], ["O", 0.5089, 0.0162, 0.9642], ["O", 0.1828, 0.6018, 0.9263], ["O", 0.3204, 0.1388, 0.9651], ["O", 0.6551, 0.644, 0.8335], ["O", 0.3784, 0.3381, 0.5766], ["O", 0.0609, 0.744, 0.7351], ["Ta", 0.015, 0.8538, 0.6108], ["O", 0.8491, 0.9791, 0.8495], ["O", 0.4355, 0.119, 0.9159], ["O", 0.8385, 0.1648, 0.588]]}, "definitions": "The barrier for holes is the channel's valence edge less the insulator's, and that for electrons is the insulator's conduction edge less the channel's. By our own rule, the glass's valence edge passes over one filled level for every 20 anions, which in oxides usually puts it 0.2 to 0.7 eV under the highest, and with nitrogen can put it further. Its conduction edge passes over up to as many empty levels that are spread over fewer than ten atoms.", "run_times": ["r²SCAN and HSE06 on the channel's crystal (4 atoms): 11 s on 16 vCPUs (Intel Xeon).", "melt, quench and vibrations of the glass with PET-MAD, 6 runs (99 atoms): 1,516 to 2,154 s each on 4 vCPUs (AMD EPYC).", "r²SCAN relaxation of the glass in the DFT code, 6 runs (99 atoms): 281 to 821 s each on 16 vCPUs (AMD EPYC, Intel Xeon).", "levels of the glass in the DFT code, once with HSE06 and twice with dielectric-dependent PBE0, 6 runs (99 atoms): 267 to 786 s each on 16 vCPUs (AMD EPYC, Intel Xeon).", "melt and quench of the insulator on the channel with PET-MAD, 10 runs (276 atoms): 666 to 1,344 s each on 16 vCPUs (AMD EPYC, Intel Xeon).", "r²SCAN relaxation of the stack in the DFT code, 10 runs (366 atoms): 600 to 1,036 s each on 16 vCPUs (AMD EPYC, Intel Xeon)."]}